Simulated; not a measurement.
{"material": "amorphous SiO₂/largely crystalline HfO₂ with an oxide layer of Ge, at 3.6×10¹⁴ cations/cm²", "family": "thinner and thicker dipole layers between amorphous silica and largely crystalline hafnia", "design": {"dopant": "Ge", "codopant": null, "share": 50, "cations": 4}, "added_cations_1e14_per_cm2": {"Ge": 3.63}, "method": "Learned potentials made this structure. NEP89 quenched the two films, and PET-MAD relaxed them, and then, with every mass set to 25 u, melted the middle of the stack at 5000 K, held it at 3200 K for 4.5 ps, cooled it to 1400 K in 9 ps and then to 100 K, and relaxed it. r²SCAN at 500 eV (PAW, Γ point, dipole correction) then relaxed it for up to 12 steps, towards 0.12 eV/Å. Atoms tagged 0 stayed where the potentials put them, and those tagged 2 moved as one body. The undoped stacks' and crystalline oxides' values were calculated beforehand in the DFT code, with the same PAW files. A threshold shift is the vacuum step of a blank, which is the same stack with a layer of HfO₂, less this stack's. The blank's layer has as many cations as this one. What HSE06 adds to the blank is taken from a blank with eight. No cell was tested for whether bonds still join the silica to the hafnia.", "check_against_measurements": "At this dose the method failed its check. With La, Al and Y, mean shifts from the blank were 0.165 V off, where predicting no shift gives 0.166, though the three came out in the measured order. From the stack with no layer, which wasn't the check's zero, they were 0.05 V off. The measured values were interpolated or scaled from other doses, and the other elements and quantities are unchecked at this one. No measured shift was compared for Ge.", "limits": "There is no silicon channel, gate metal or fixed charge, and the layer was put at the interface by hand. The potentials have no explicit long-range electrostatics. PET-MAD's energies favour large dipoles more than r²SCAN's do, so it probably exaggerates differences between layers. The slab's free faces can set its gap. The melt's height is fixed by an assumed volume for each oxide, which the added thickness mostly repeats.", "note": "This is one small glass. Its step scatters from glass to glass by 0.6 to 1.2 V, depending on the layer, so only the mean of many is a prediction. A state's shares are as the DFT code divides it among the atoms, and another division would give other shares.", "zero_of_the_shifts": "The blank only adds HfO₂ to HfO₂, which should shift nothing, yet its vacuum step lies 0.21 ± 0.05 V from that of the stack with no layer, for an unknown cause. So the zero of these shifts is unsure by about that much, and those from the blank were mostly more negative than the measured ones.", "threshold_shift_of_all_cells_V": {"mean": 0.013, "standard_error": 0.075, "cells": 125, "mean_from_the_stack_with_no_layer": 0.232}, "r2SCAN": {"vacuum_step_hafnia_less_silica_eV": -0.927, "slab_gap_eV": 4.31, "highest_filled_state_shares": {"Si": 0.0, "O": 0.96, "Hf": 0.04, "Ge": 0.0}, "lowest_empty_state_shares": {"Si": 0.01, "O": 0.52, "Hf": 0.39, "Ge": 0.08}, "threshold_shift_V": -0.004, "largest_force_left_eV_per_angstrom": 0.09, "dopants": {"Ge": {"effective_coordination_number": 4.03, "oxygen_bond_angstrom": 1.765, "share_of_its_oxygens_on_Si": 0.07, "share_of_its_oxygens_on_Hf": 0.8}}, "Si_O_Si_bridges": 43, "oxygens_on_one_Si": 10, "O_O_bonds": 0}, "structure_from_the_learned_potentials": {"cell_angstrom": [10.5, 10.5, 28.0], "elements": "Si O Si O O Si Si O Si O O O O Si O Si O O O O Si O Si O O Si Si Si O O O O Si O O Si O O O Si O O O Si O Si O O O O O O O Si Si O O O O O O O Si Si Si O Si O O Si O O O Hf O O O Hf Hf O Hf O O O O O O O O O O Hf O O O Hf O O O Hf O O O O O Hf O O O Hf O Hf O Hf Hf O Hf O O O O O Hf Hf O Hf Hf O O O Hf O Hf Hf O O Hf O O O Hf O Hf Hf Ge Ge Ge O O Ge O O O O O O", "tags": "000011000110111111111010000111101010110101001101010011001110000000001100122111212212122122211111112122112221221221221211122211112212211221222111111111111111", "positions_angstrom": [[4.75, 7.036, 8.695], [2.42, 5.132, 5.949], [0.911, 1.338, 6.214], [9.968, 1.146, 5.445], [7.909, 9.436, 10.805], [7.231, 5.557, 9.388], [4.015, 5.354, 6.326], [6.361, 6.863, 8.905], [9.177, 10.267, 5.878], [9.982, 8.181, 9.494], [5.78, 0.546, 11.789], [8.077, 5.046, 8.047], [0.55, 2.226, 11.8], [4.294, 0.548, 11.067], [6.288, 4.618, 10.346], [9.497, 5.604, 13.784], [2.264, 3.969, 10.695], [8.704, 3.426, 11.665], [4.553, 0.793, 9.482], [2.027, 8.723, 9.671], [1.431, 4.623, 9.456], [4.184, 5.686, 7.935], [3.051, 8.236, 10.837], [8.884, 2.545, 8.159], [4.571, 6.675, 5.538], [6.017, 2.934, 6.301], [1.333, 4.062, 6.542], [7.263, 0.435, 11.136], [2.39, 7.43, 12.074], [3.955, 1.914, 15.17], [3.735, 9.582, 11.353], [9.097, 10.41, 7.518], [9.533, 2.188, 12.42], [2.568, 8.235, 5.558], [3.194, 1.619, 11.523], [8.727, 3.839, 7.186], [10.244, 9.262, 11.811], [7.127, 1.214, 9.724], [7.56, 3.459, 6.097], [9.473, 4.776, 11.074], [10.188, 4.301, 6.549], [6.427, 2.67, 17.219], [1.618, 2.688, 5.708], [0.97, 7.788, 8.91], [1.436, 6.249, 9.21], [9.544, 9.443, 10.389], [4.386, 8.223, 7.634], [5.118, 3.509, 13.291], [6.209, 0.022, 7.553], [9.841, 0.461, 9.848], [0.701, 8.116, 7.376], [10.209, 9.089, 5.357], [10.38, 4.318, 9.835], [2.1, 2.78, 11.831], [6.171, 10.5, 5.923], [0.667, 1.459, 7.813], [8.395, 5.874, 10.544], [2.474, 3.278, 13.319], [4.122, 7.254, 10.141], [5.818, 1.536, 5.462], [7.659, 10.104, 5.348], [1.819, 3.884, 8.064], [4.148, 8.184, 6.012], [5.887, 1.155, 8.663], [1.2, 8.951, 6.072], [4.926, 4.071, 5.909], [9.696, 1.158, 8.404], [5.078, 9.391, 5.422], [7.936, 5.254, 13.539], [3.815, 3.308, 14.271], [1.77, 10.483, 6.083], [5.759, 2.565, 7.872], [4.209, 1.558, 17.892], [4.278, 2.591, 22.228], [0.278, 9.594, 20.64], [9.427, 4.43, 18.265], [5.455, 6.33, 12.848], [5.651, 1.125, 16.118], [6.944, 7.841, 21.125], [3.825, 4.584, 18.173], [4.281, 6.089, 22.227], [3.135, 0.841, 22.65], [4.404, 9.972, 16.383], [5.577, 7.839, 22.598], [10.281, 5.353, 12.348], [0.28, 6.093, 20.64], [5.528, 9.593, 20.641], [6.808, 4.188, 19.078], [0.325, 4.34, 22.594], [8.054, 2.591, 20.836], [8.056, 6.091, 20.835], [2.609, 0.856, 16.954], [6.156, 8.501, 18.155], [9.689, 7.23, 14.021], [5.793, 7.359, 15.641], [9.969, 6.492, 18.596], [10.163, 4.792, 14.987], [9.455, 9.76, 14.845], [8.384, 4.341, 22.648], [0.112, 3.816, 16.616], [5.526, 2.592, 20.641], [3.136, 7.842, 22.649], [1.738, 0.545, 18.882], [1.078, 7.901, 18.996], [0.275, 2.59, 20.637], [9.53, 2.59, 22.224], [3.134, 4.342, 22.652], [1.508, 9.588, 16.857], [5.576, 4.34, 22.597], [9.533, 9.59, 22.228], [7.383, 0.948, 19.084], [9.529, 6.09, 22.225], [0.328, 0.842, 22.597], [8.913, 8.85, 13.189], [1.693, 4.341, 21.124], [2.806, 9.592, 20.838], [8.614, 1.046, 15.354], [5.529, 6.09, 20.64], [9.964, 7.23, 16.799], [1.214, 5.268, 17.494], [6.993, 8.628, 13.37], [8.387, 0.843, 22.652], [4.28, 9.591, 22.226], [6.943, 0.841, 21.126], [2.01, 7.024, 15.097], [7.82, 9.558, 18.398], [6.381, 4.702, 12.39], [8.567, 7.777, 19.082], [2.804, 2.592, 20.839], [2.807, 6.09, 20.838], [2.995, 5.713, 16.741], [5.576, 0.843, 22.599], [1.693, 0.84, 21.123], [5.019, 3.207, 18.653], [9.149, 2.322, 16.809], [8.055, 9.591, 20.844], [1.695, 7.841, 21.123], [7.301, 10.436, 16.598], [8.386, 7.838, 22.651], [0.327, 7.842, 22.596], [6.942, 4.341, 21.123], [9.702, 10.072, 17.919], [0.464, 8.405, 15.595], [8.097, 2.801, 18.478], [0.722, 9.599, 18.609], [2.566, 8.049, 13.713], [4.996, 8.36, 16.898], [1.464, 2.371, 16.542], [9.638, 2.168, 14.008], [5.655, 7.681, 13.925], [6.887, 1.517, 14.636], [3.646, 7.427, 17.408], [8.438, 0.955, 12.154], [3.647, 4.566, 15.267], [1.435, 9.304, 14.023], [4.195, 8.625, 13.871]]}, "structure_after_r2SCAN": {"cell_angstrom": [10.5, 10.5, 28.0], "elements": "Si O Si O O Si Si O Si O O O O Si O Si O O O O Si O Si O O Si Si Si O O O O Si O O Si O O O Si O O O Si O Si O O O O O O O Si Si O O O O O O O Si Si Si O Si O O Si O O O Hf O O O Hf Hf O Hf O O O O O O O O O O Hf O O O Hf O O O Hf O O O O O Hf O O O Hf O Hf O Hf Hf O Hf O O O O O Hf Hf O Hf Hf O O O Hf O Hf Hf O O Hf O O O Hf O Hf Hf Ge Ge Ge O O Ge O O O O O O", "tags": "000011000110111111111010000111101010110101001101010011001110000000001100122111212212122122211111112122112221221221221211122211112212211221222111111111111111", "positions_angstrom": [[4.75, 7.036, 8.695], [2.42, 5.132, 5.949], [0.911, 1.338, 6.214], [9.968, 1.146, 5.445], [7.944, 9.529, 10.86], [7.261, 5.592, 9.4], [4.015, 5.354, 6.326], [6.361, 6.863, 8.905], [9.177, 10.267, 5.878], [9.99, 8.2, 9.507], [5.819, 0.681, 11.8], [8.077, 5.046, 8.047], [0.613, 2.328, 11.818], [4.328, 0.655, 11.094], [6.321, 4.746, 10.439], [9.534, 5.979, 13.772], [2.332, 4.025, 10.667], [8.784, 3.596, 11.713], [4.551, 0.874, 9.5], [2.023, 8.741, 9.668], [1.458, 4.651, 9.449], [4.184, 5.686, 7.935], [3.078, 8.316, 10.829], [8.884, 2.545, 8.159], [4.571, 6.675, 5.538], [6.017, 2.934, 6.301], [1.333, 4.062, 6.542], [7.304, 0.536, 11.157], [2.452, 7.611, 12.146], [3.948, 2.435, 15.275], [3.782, 9.67, 11.3], [9.097, 10.41, 7.518], [9.595, 2.358, 12.439], [2.568, 8.235, 5.558], [3.257, 1.724, 11.622], [8.727, 3.839, 7.186], [10.287, 9.327, 11.814], [7.145, 1.23, 9.704], [7.56, 3.459, 6.097], [9.52, 4.944, 11.108], [10.188, 4.301, 6.549], [6.452, 3.324, 17.248], [1.618, 2.688, 5.708], [0.97, 7.788, 8.91], [1.48, 6.268, 9.176], [9.568, 9.468, 10.405], [4.386, 8.223, 7.634], [5.097, 3.952, 13.382], [6.209, 0.022, 7.553], [9.86, 0.48, 9.845], [0.701, 8.116, 7.376], [10.209, 9.089, 5.357], [10.419, 4.407, 9.886], [2.155, 2.9, 11.859], [6.171, 10.5, 5.923], [0.667, 1.459, 7.813], [8.439, 5.992, 10.498], [2.486, 3.538, 13.304], [4.116, 7.285, 10.14], [5.818, 1.536, 5.462], [7.659, 10.104, 5.348], [1.819, 3.884, 8.064], [4.148, 8.184, 6.012], [5.887, 1.155, 8.663], [1.2, 8.951, 6.072], [4.926, 4.071, 5.909], [9.696, 1.158, 8.404], [5.078, 9.391, 5.422], [7.989, 5.54, 13.542], [3.76, 3.773, 14.308], [1.77, 10.483, 6.083], [5.759, 2.565, 7.872], [4.27, 2.154, 17.976], [4.259, 3.316, 22.285], [0.259, 10.32, 20.697], [9.449, 5.106, 18.337], [5.56, 6.78, 12.923], [5.728, 1.731, 16.176], [6.925, 8.566, 21.182], [3.852, 5.18, 18.175], [4.262, 6.815, 22.284], [3.116, 1.567, 22.707], [4.481, 10.561, 16.426], [5.558, 8.565, 22.655], [10.301, 5.638, 12.341], [0.261, 6.818, 20.697], [5.51, 10.319, 20.698], [6.806, 4.869, 19.123], [0.306, 5.066, 22.652], [8.035, 3.316, 20.894], [8.038, 6.817, 20.892], [2.684, 1.498, 16.996], [6.176, 9.128, 18.255], [9.649, 7.6, 14.015], [5.883, 7.95, 15.712], [9.999, 7.171, 18.643], [10.226, 5.216, 14.999], [9.494, 10.208, 14.932], [8.366, 5.067, 22.705], [0.158, 4.434, 16.72], [5.507, 3.318, 20.698], [3.118, 8.568, 22.706], [1.74, 1.234, 18.93], [1.081, 8.623, 19.034], [0.256, 3.316, 20.694], [9.511, 3.316, 22.281], [3.115, 5.067, 22.71], [1.516, 10.263, 16.865], [5.557, 5.066, 22.654], [9.514, 10.316, 22.285], [7.378, 1.657, 19.143], [9.51, 6.816, 22.282], [0.309, 1.568, 22.654], [8.96, 9.283, 13.264], [1.674, 5.067, 21.181], [2.788, 10.318, 20.895], [8.726, 1.533, 15.528], [5.51, 6.816, 20.697], [9.985, 7.838, 16.824], [1.258, 5.916, 17.567], [7.031, 9.103, 13.424], [8.368, 1.569, 22.709], [4.261, 10.317, 22.284], [6.924, 1.567, 21.183], [2.016, 7.517, 15.153], [7.819, 10.229, 18.517], [6.382, 5.089, 12.466], [8.636, 8.484, 19.148], [2.785, 3.318, 20.896], [2.788, 6.816, 20.895], [3.018, 6.282, 16.74], [5.558, 1.568, 22.656], [1.674, 1.566, 21.18], [5.056, 3.835, 18.69], [9.188, 2.96, 16.88], [8.036, 10.317, 20.901], [1.676, 8.567, 21.18], [7.314, 11.016, 16.701], [8.367, 8.564, 22.708], [0.308, 8.568, 22.653], [6.923, 5.067, 21.18], [9.686, 10.781, 17.933], [0.551, 8.98, 15.659], [8.11, 3.503, 18.527], [0.714, 10.315, 18.635], [2.566, 8.43, 13.7], [5.056, 8.953, 16.955], [1.524, 3.019, 16.638], [9.72, 2.408, 14.019], [5.688, 8.166, 13.981], [7.03, 2.058, 14.74], [3.69, 7.998, 17.386], [8.501, 1.097, 12.162], [3.53, 5.073, 15.231], [1.418, 9.696, 13.935], [4.182, 9.042, 13.915]]}, "run_times": ["melt and quench of 2 cells with the learned potential PET-MAD, 64 runs (156 atoms): 2,518 to 5,607 s each on 4 vCPUs (AMD EPYC, Intel Xeon).", "r²SCAN relaxation, 128 runs (156 atoms): 89 to 1,239 s each on 16 vCPUs (AMD EPYC, Intel Xeon).", "HSE06 single point, 3 runs (156 atoms): 444 to 1,556 s each on 16 vCPUs (AMD EPYC, Intel Xeon)."]}